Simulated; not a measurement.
{"series": "the reactions of one N vacancy (at N124, a vacancy of N) in a stack of HfO₂ on GaN(0001), by the reagent", "what_changes": "the reagent", "about": "These values are gathered from the members' own records, and the series may have further members that aren't given here. A pair of members is compared in the methods that have both. The methods disagree on it if two put it in opposite orders, each by more than any stated margin, and it's otherwise too close to tell if one is within that margin. Signs are counted likewise. A percentage is null where the mean size is within the margin. Agreement between methods doesn't show that they're right.", "quantities": [{"quantity": "the barrier from the start, in eV", "methods_and_checks": ["Plane-wave PAW DFT, with waves that fade out about a cutoff of 510 eV and end at 561, the one k-point (¼, ¼, ¼) and 0.01 eV of Gaussian smearing. A learned potential proposed each route, and r²SCAN and HSE06 each relaxed its ends and its elastic band, unless a member's note says otherwise. The other hybrids are single points on HSE06's path, and the other functionals on r²SCAN's. Each member has its own lowest route, so the partner atoms can differ, as well as what the series changes. A route has a start and an end. Each is this route's own local minimum, with the reactants or the products side by side, and their lowest form can lie well under it. Against 10 measured activation energies of H₂'s reaction with dangling bonds and of the H's loss, with zero-point terms, HSE06 was 0.35 eV off on average (16% of their size). That missed our marks, but beat predicting no change between like cases. The others' mean misses were: HISS 0.36 eV (17%), r²SCAN 0.39 eV (18%). At the Si and Ge of a channel, its barriers counted from H₂ in the gas were on average 0.33 eV too low (21%), and its energies to free an H atom 0.48 eV too high (18%). Some of the measured barriers count from H₂ dissolved in the oxide, which could move that first error by 0.1 eV (6%) either way. Those are all in Si, SiGe, SiC or SiO₂, and no other material's, passivant's or step's energy was checked."], "members": [{"member": "H that leaves", "note": "The step is H in the N vacancy → the vacancy + H on a nearby anion, in a cell of charge +2. In HSE06 and r²SCAN the program warned that an end may lie above its minimum, which would make the barrier from it too low. In HSE06 the path dips at least 0.11 eV under its start on that side of the top, so the barrier from that dip is higher. In r²SCAN another route's start, with the reactants placed otherwise, lies 0.11 eV under this one's, so the barrier from there is that much higher. In r²SCAN another route's end, with the products placed otherwise, lies 0.96 eV under this one's, so the barrier from there is that much higher.", "HSE06": 1.92, "HISS": 2.26, "r²SCAN": 1.91}, {"member": "H₂", "note": "The step is the N vacancy + H₂ → 2 H on its cations, in a cell of charge +1. In HSE06 and r²SCAN the start reacted as it relaxed, so it was relaxed again with Ga142–H264, Ga138–H264 and Ga139–H265 held apart, at about a learned potential's distance. It is no minimum, and energies that count from it depend on that distance. In HSE06 and r²SCAN the program warned that the band's barrier is doubtful. In HSE06 and r²SCAN an atom over 5 Å away moves by over 0.4 Å between the ends, so the energies may include a change in the stack itself. In HSE06 and r²SCAN no point of the path is higher than its start, which stands for the top. In HSE06 the path from the start has to climb at least 0.38 eV out of a well past the top, which is more than its barrier. So no rate is given that way. In HSE06 the path passes a well of at least 0.38 eV, so it is more than one step, and only one of its tops was climbed. In HSE06 the path dips at least 0.18 eV under its end on that side of the top, so the barrier from that dip is higher. In r²SCAN the path from the start has to climb at least 0.40 eV out of a well past the top, which is more than its barrier. So no rate is given that way. In r²SCAN the path passes a well of at least 0.40 eV, so it is more than one step, and only one of its tops was climbed. In r²SCAN the path dips at least 0.14 eV under its end on that side of the top, so the barrier from that dip is higher. The two paths differ in whether Hf222–O235 and Ga139–H265 change, so some of the functionals' spread may come from that.", "HSE06": 0.0, "HISS": 0.0, "r²SCAN": 0.0}], "agreement": {"margin": 0.05, "all methods": {"on_each_member's_sign": {"agree": 1, "disagree": 0, "too_close_to_tell": 1}, "on_each_pair's_order": {"agree": 1, "disagree": 0}}, "HISS against HSE06": {"on_each_member's_sign": {"agree": 1, "disagree": 0, "too_close_to_tell": 1}, "on_each_pair's_order": {"agree": 1, "disagree": 0}, "mean_difference": 0.17, "mean_absolute_difference_as_percent_of_the_mean_size": 17.7, "mean_absolute_difference_in_changes_between_members_as_percent_of_their_mean_size": 17.7}, "r²SCAN against HSE06": {"on_each_member's_sign": {"agree": 1, "disagree": 0, "too_close_to_tell": 1}, "on_each_pair's_order": {"agree": 1, "disagree": 0}, "mean_difference": -0.005, "mean_absolute_difference_as_percent_of_the_mean_size": 0.5, "mean_absolute_difference_in_changes_between_members_as_percent_of_their_mean_size": 0.5}}}, {"quantity": "the reverse barrier, in eV", "methods_and_checks": ["Plane-wave PAW DFT, with waves that fade out about a cutoff of 510 eV and end at 561, the one k-point (¼, ¼, ¼) and 0.01 eV of Gaussian smearing. A learned potential proposed each route, and r²SCAN and HSE06 each relaxed its ends and its elastic band, unless a member's note says otherwise. The other hybrids are single points on HSE06's path, and the other functionals on r²SCAN's. Each member has its own lowest route, so the partner atoms can differ, as well as what the series changes. A route has a start and an end. Each is this route's own local minimum, with the reactants or the products side by side, and their lowest form can lie well under it. Against 10 measured activation energies of H₂'s reaction with dangling bonds and of the H's loss, with zero-point terms, HSE06 was 0.35 eV off on average (16% of their size). That missed our marks, but beat predicting no change between like cases. The others' mean misses were: HISS 0.36 eV (17%), r²SCAN 0.39 eV (18%). At the Si and Ge of a channel, its barriers counted from H₂ in the gas were on average 0.33 eV too low (21%), and its energies to free an H atom 0.48 eV too high (18%). Some of the measured barriers count from H₂ dissolved in the oxide, which could move that first error by 0.1 eV (6%) either way. Those are all in Si, SiGe, SiC or SiO₂, and no other material's, passivant's or step's energy was checked."], "members": [{"member": "H that leaves", "note": "The step is H in the N vacancy → the vacancy + H on a nearby anion, in a cell of charge +2. In HSE06 and r²SCAN the program warned that an end may lie above its minimum, which would make the barrier from it too low. In HSE06 the path dips at least 0.11 eV under its start on that side of the top, so the barrier from that dip is higher. In r²SCAN another route's start, with the reactants placed otherwise, lies 0.11 eV under this one's, so the barrier from there is that much higher. In r²SCAN another route's end, with the products placed otherwise, lies 0.96 eV under this one's, so the barrier from there is that much higher.", "HSE06": 0.84, "HISS": 1.02, "r²SCAN": 0.75}, {"member": "H₂", "note": "The step is the N vacancy + H₂ → 2 H on its cations, in a cell of charge +1. In HSE06 and r²SCAN the start reacted as it relaxed, so it was relaxed again with Ga142–H264, Ga138–H264 and Ga139–H265 held apart, at about a learned potential's distance. It is no minimum, and energies that count from it depend on that distance. In HSE06 and r²SCAN the program warned that the band's barrier is doubtful. In HSE06 and r²SCAN an atom over 5 Å away moves by over 0.4 Å between the ends, so the energies may include a change in the stack itself. In HSE06 and r²SCAN no point of the path is higher than its start, which stands for the top. In HSE06 the path from the start has to climb at least 0.38 eV out of a well past the top, which is more than its barrier. So no rate is given that way. In HSE06 the path passes a well of at least 0.38 eV, so it is more than one step, and only one of its tops was climbed. In HSE06 the path dips at least 0.18 eV under its end on that side of the top, so the barrier from that dip is higher. In r²SCAN the path from the start has to climb at least 0.40 eV out of a well past the top, which is more than its barrier. So no rate is given that way. In r²SCAN the path passes a well of at least 0.40 eV, so it is more than one step, and only one of its tops was climbed. In r²SCAN the path dips at least 0.14 eV under its end on that side of the top, so the barrier from that dip is higher. The two paths differ in whether Hf222–O235 and Ga139–H265 change, so some of the functionals' spread may come from that.", "HSE06": 1.94, "HISS": 2.11, "r²SCAN": 2.01}], "agreement": {"margin": 0.05, "all methods": {"on_each_member's_sign": {"agree": 2, "disagree": 0}, "on_each_pair's_order": {"agree": 1, "disagree": 0}}, "HISS against HSE06": {"on_each_member's_sign": {"agree": 2, "disagree": 0}, "on_each_pair's_order": {"agree": 1, "disagree": 0}, "mean_difference": 0.175, "mean_absolute_difference_as_percent_of_the_mean_size": 12.6, "mean_absolute_difference_in_changes_between_members_as_percent_of_their_mean_size": 0.9}, "r²SCAN against HSE06": {"on_each_member's_sign": {"agree": 2, "disagree": 0}, "on_each_pair's_order": {"agree": 1, "disagree": 0}, "mean_difference": -0.01, "mean_absolute_difference_as_percent_of_the_mean_size": 5.8, "mean_absolute_difference_in_changes_between_members_as_percent_of_their_mean_size": 14.5}}}, {"quantity": "the reaction energy, in eV", "methods_and_checks": ["Plane-wave PAW DFT, with waves that fade out about a cutoff of 510 eV and end at 561, the one k-point (¼, ¼, ¼) and 0.01 eV of Gaussian smearing. A learned potential proposed each route, and r²SCAN and HSE06 each relaxed its ends and its elastic band, unless a member's note says otherwise. The other hybrids are single points on HSE06's path, and the other functionals on r²SCAN's. Each member has its own lowest route, so the partner atoms can differ, as well as what the series changes. A route has a start and an end. Each is this route's own local minimum, with the reactants or the products side by side, and their lowest form can lie well under it. Against 10 measured activation energies of H₂'s reaction with dangling bonds and of the H's loss, with zero-point terms, HSE06 was 0.35 eV off on average (16% of their size). That missed our marks, but beat predicting no change between like cases. The others' mean misses were: HISS 0.36 eV (17%), r²SCAN 0.39 eV (18%). At the Si and Ge of a channel, its barriers counted from H₂ in the gas were on average 0.33 eV too low (21%), and its energies to free an H atom 0.48 eV too high (18%). Some of the measured barriers count from H₂ dissolved in the oxide, which could move that first error by 0.1 eV (6%) either way. Those are all in Si, SiGe, SiC or SiO₂, and no other material's, passivant's or step's energy was checked."], "members": [{"member": "H that leaves", "note": "The step is H in the N vacancy → the vacancy + H on a nearby anion, in a cell of charge +2. In HSE06 and r²SCAN the program warned that an end may lie above its minimum, which would make the barrier from it too low. In HSE06 the path dips at least 0.11 eV under its start on that side of the top, so the barrier from that dip is higher. In r²SCAN another route's start, with the reactants placed otherwise, lies 0.11 eV under this one's, so the barrier from there is that much higher. In r²SCAN another route's end, with the products placed otherwise, lies 0.96 eV under this one's, so the barrier from there is that much higher.", "HSE06": 1.09, "HISS": 1.24, "r²SCAN": 1.16}, {"member": "H₂", "note": "The step is the N vacancy + H₂ → 2 H on its cations, in a cell of charge +1. In HSE06 and r²SCAN the start reacted as it relaxed, so it was relaxed again with Ga142–H264, Ga138–H264 and Ga139–H265 held apart, at about a learned potential's distance. It is no minimum, and energies that count from it depend on that distance. In HSE06 and r²SCAN the program warned that the band's barrier is doubtful. In HSE06 and r²SCAN an atom over 5 Å away moves by over 0.4 Å between the ends, so the energies may include a change in the stack itself. In HSE06 and r²SCAN no point of the path is higher than its start, which stands for the top. In HSE06 the path from the start has to climb at least 0.38 eV out of a well past the top, which is more than its barrier. So no rate is given that way. In HSE06 the path passes a well of at least 0.38 eV, so it is more than one step, and only one of its tops was climbed. In HSE06 the path dips at least 0.18 eV under its end on that side of the top, so the barrier from that dip is higher. In r²SCAN the path from the start has to climb at least 0.40 eV out of a well past the top, which is more than its barrier. So no rate is given that way. In r²SCAN the path passes a well of at least 0.40 eV, so it is more than one step, and only one of its tops was climbed. In r²SCAN the path dips at least 0.14 eV under its end on that side of the top, so the barrier from that dip is higher. The two paths differ in whether Hf222–O235 and Ga139–H265 change, so some of the functionals' spread may come from that.", "HSE06": -1.94, "HISS": -2.11, "r²SCAN": -2.01}], "agreement": {"margin": 0.05, "all methods": {"on_each_member's_sign": {"agree": 2, "disagree": 0}, "on_each_pair's_order": {"agree": 1, "disagree": 0}}, "HISS against HSE06": {"on_each_member's_sign": {"agree": 2, "disagree": 0}, "on_each_pair's_order": {"agree": 1, "disagree": 0}, "mean_difference": -0.01, "mean_absolute_difference_as_percent_of_the_mean_size": 10.6, "mean_absolute_difference_in_changes_between_members_as_percent_of_their_mean_size": 10.6}, "r²SCAN against HSE06": {"on_each_member's_sign": {"agree": 2, "disagree": 0}, "on_each_pair's_order": {"agree": 1, "disagree": 0}, "mean_difference": 0.0, "mean_absolute_difference_as_percent_of_the_mean_size": 4.6, "mean_absolute_difference_in_changes_between_members_as_percent_of_their_mean_size": 4.6}}}]}